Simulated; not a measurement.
{"formula": "InAsS3", "space_group": "Cmc2_1", "property": "point defect", "of": {"defect": "Mg on In's site"}, "method": {"name": "r²SCAN+rVV10 supercell at one k-point, searched from several starting structures in PBEsol, corrected for its size, and set against HSE06's band edges", "program": "VASP 6.6.1, with our DFT code for the band edges and the permittivity, and pydefect 0.10.1 for the correction", "known_error": "Twenty-four acceptors' levels were 0.26 eV from measured ones on average, and mostly too deep; formation energies were 0.5 eV off for Schottky and Frenkel pairs, nearly all in halides, and a like calculation of neutral oxygen vacancies was 0.8 eV off."}, "notes": ["Charges from +1 to −1 were calculated, in a supercell of 50 atoms whose images lie 9.7 Å apart. There, at one mean-value k-point, away from Γ, VASP relaxed nine defect structures with PBEsol, and then, with r²SCAN+rVV10, the best at each charge that the defect held. A relaxation stops, often at its first step in the second functional, once it is predicted to gain under 4 meV more in the first or 8 meV in the second, and that gain is counted. One that runs out of steps may have up to 50 meV left. The size correction (after Kumagai and Oba) uses a static permittivity of 8 to 96 by axis.", "Only the nearest neighbours are listed, so longer bonds may be left out.", "The remaining notes are on the crystal's structure and ground state.", "The gap in r²SCAN+rVV10 is typically 20 to 30% too narrow, by our tests."], "caution": "Some of these results are doubtful; see the notes after them.", "structure": {"cell": {"a": 3.692, "b": 18.704, "c": 6.313}, "sites": [["In", "4a", 0, 0.164, 0], ["As", "4a", 0, 0.3546, 0.001], ["S", "4a", 0, 0.0803, 0.3419], ["S", "4a", 0, 0.2505, 0.6501], ["S", "4a", 0, 0.4137, 0.3225]], "relaxed_in": "r²SCAN+rVV10", "starting_structure": "a calculated one from the Alexandria database"}, "values": {"host_band_gap_eV": 1.5, "stable_charges": [0, -1], "transition_levels": [{"charges": "0/-1", "above_valence_band_eV": 0.01, "below_conduction_band_eV": 1.49, "kind": "shallow acceptor"}], "formation_energy_with_fermi_level_at_valence_band_top_eV": {"+1": 1.33, "0": 0.81, "-1": 0.82}, "formation_energy_with_fermi_level_in_mid_gap_eV": 0.07, "growth_for_these_energies": {"favours_the_defect": "most", "chemical_potentials_from_elements_at_0_K_eV": {"Mg": -3.52, "In": -1.93}, "in_equilibrium_with": ["the phases into which the crystal would decompose, in its place", "elemental S", "solid In₂S₃ from the Materials Project", "solid MgIn₂S₄ from the Materials Project"]}}, "ground_state": {"method": "r²SCAN+rVV10", "program": "our DFT code", "energy_above_hull_meV_per_atom": 40, "magnetic_order": "none"}, "notes_on_the_results": {"notes": ["Aligned by the mean electrostatic potential, HSE06's valence-band top lies 0.21 eV below r²SCAN+rVV10's, and its conduction-band bottom 0.17 eV above r²SCAN+rVV10's, whose gap is 1.12 eV with the supercell's settings. Unless it is said below, a deep level stays put while those edges move, so its depth changes by that edge's shift.", "The level (0/−1) is shallow: no deeper state of its hole was found by a search that began in PBEsol, and a hydrogen-like model with a calculated band mass of 0.67 free-electron masses binds it by roughly 0.013 eV. No positive state was found to be stable in the gap (though the crossing (+1/−1) lies only 0.25 eV inside the valence band).", "At a charge of −1, it has 6 S at 2.57 to 2.68 Å, where In had 6 S at 2.60 to 2.74 Å.", "At a charge of +1 it or the atoms near it can rearrange, but the best such structure that was found misses being stable by 0.52 eV where it comes nearest: it has 6 S at 2.47 to 2.70 Å, where In had 6 S at 2.60 to 2.74 Å, and 2 S atoms have moved 0.8 to 0.9 Å off their sites, and two S have formed a bond of 2.10 Å.", "These energies put the crystal 40 meV per atom above its competing phases of other formulas, so it is taken as level with them, which narrows the chemical potentials' range or fixes them.", "With the Fermi level less than 0.68 eV below the conduction-band bottom its energy is below zero, so it would form until it had pushed the Fermi level back."]}, "run_times": {"this_property": ["Our DFT code, r²SCAN single point, 2 runs (10 atoms): 10 s (40 k-points) and 15 s (200 k-points) on 4 vCPUs (AMD EPYC).", "Our DFT code, r²SCAN single point with band energies, 3 runs (10 atoms, 40 k-points): from 10 s (bands at 8 k-points) to 21 s (bands at 63 k-points) on 4 vCPUs (AMD EPYC), summing to 45 s.", "Our DFT code, HSE06 single point with band energies (10 atoms, 100 k-points, bands at 2 k-points): 2.2 min on 16 vCPUs (Intel Xeon).", "Our DFT code, r²SCAN single point with band energies (10 atoms, 135 k-points, bands at 4 k-points): 17 s on 4 vCPUs (Intel Xeon).", "Our DFT code, r²SCAN DFPT Γ-point phonons, permittivity and Born charges with their ground state (10 atoms, 60 k-points, 240-point k-mesh for the density and further k-points of its own for the field's response): 67 s on 16 vCPUs (Intel Xeon).", "pydefect, finite-size charge corrections, 8 runs: 2 to 4 s each on 4 vCPUs (Intel Xeon), summing to 23 s.", "Its runs, timed or not, include those on the perfect crystal, and any on an element, but not those behind its hull of competing phases."]}}